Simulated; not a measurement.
{"formula": "CaRh4Zn8", "space_group": "I4/mmm", "property": "Bader charges", "method": {"name": "r²SCAN, with Bader's analysis of the density", "program": "our DFT code", "known_error": "In our tests on over 100 crystals, our DFT code's and VASP's mean charges of an element differed by 0.01 e in the median, and by about 0.3 e at most, in perchlorates, where our DFT code's match a calculation with all the electrons."}, "notes": ["A Bader charge is not an oxidation state: in a salt it's usually smaller, and in an alloy it also counts how the atoms share the space.", "Our own script averages the atoms' charges, and gives any maximum of the density on a bond between two like atoms of a non-metal or metalloid to those atoms.", "Electrons between the atoms, as in an electride, count as an atom's unless the density has a maximum there."], "values": {"mean_charges_e": {"Ca": 1.4, "Rh": -0.77, "Zn": 0.21}, "mean_basin_volumes_Å3": {"Ca": 12.9, "Rh": 18.8, "Zn": 14.1}}, "structure": {"cell": {"a": 8.466, "c": 5.605}, "sites": [["Ca", "2a", 0, 0, 0], ["Rh", "8f", 0.25, 0.25, 0.25], ["Zn", "8i", 0.3323, 0, 0], ["Zn", "8j", 0.2702, 0.5, 0]], "relaxed_in": "r²SCAN", "starting_structure": "a calculated one from the Alexandria database"}, "ground_state": {"method": "r²SCAN", "program": "our DFT code", "energy_above_hull_meV_per_atom": 37, "magnetic_order": "none"}, "run_times": {"this_property": ["Our DFT code, r²SCAN single point with Bader charges (13 atoms, 500 k-points): 39 s on 4 vCPUs (AMD EPYC)."]}}